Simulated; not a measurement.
{"formula": "Tl9CeTe6", "space_group": "I4/m", "property": "Raman spectrum", "method": {"name": "harmonic modes at Γ, from force constants by displacements in r²SCAN+rVV10", "program": "The DFT code, with our own scripts for the modes and their symmetries", "known_error": "In our tests on 11 magnets with a gap, ten of them with a U, half of 62 measured Raman lines were met within 1.2%, and nine in ten within 3.8%."}, "notes": ["Only a few kinds of bond are examined in naming a mode's motion, so it may also stretch others.", "Scattering by magnons is left out.", "The vibrations are calculated without spin–orbit coupling, which can shift them with such heavy atoms.", "The remaining notes are on the crystal's structure and ground state.", "r²SCAN leaves the 4f electron of trivalent Ce at the Fermi level, which can make an insulator a metal. A partly filled 4f shell has several states in r²SCAN, and a calculation can end in one that is up to 0.1 eV per atom above the lowest.", "Beside the open 4f shell of trivalent Ce, Eu or Yb, the gap in r²SCAN+rVV10 usually opens at the 4f levels, and was 4 to 8 times too narrow in our tests on five oxides.", "With spin–orbit coupling a gap in r²SCAN+rVV10 is usually too narrow, so it needn't be nearer the real one than the gap without.", "r²SCAN+rVV10 can choose the wrong magnetic order, or give one to a crystal that really has none."], "caution": "Some of these results are doubtful; see the notes after them.", "structure": {"cell": {"a": 8.924, "c": 13.222}, "sites": [["Tl", "2a", 0, 0, 0], ["Tl", "16i", 0.1367, 0.3428, 0.16], ["Ce", "2b", 0, 0, 0.5], ["Te", "4e", 0, 0, 0.2596], ["Te", "8h", 0.1711, 0.6531, 0]], "relaxed_in": "r²SCAN+rVV10", "starting_structure": "a calculated one from the Materials Project"}, "values": {"lines_allowed_by_symmetry": 16, "strongest_line_cm-1": null, "strongest_line_percent_of_area": null, "strongest_line_efficiency_1e-9_per_cm_per_sr": null, "total_efficiency_1e-9_per_cm_per_sr": null, "lines": [{"frequency_cm-1": 21, "symmetry": "Ag", "kinetic_energy_and_motion": "Tl 100%"}, {"frequency_cm-1": 24, "symmetry": "Eg", "kinetic_energy_and_motion": "Tl 93%"}, {"frequency_cm-1": 37, "symmetry": "Bg", "kinetic_energy_and_motion": "Tl 89%"}, {"frequency_cm-1": 38, "symmetry": "Bg", "kinetic_energy_and_motion": "Tl 100%"}, {"frequency_cm-1": 41, "symmetry": "Eg", "kinetic_energy_and_motion": "Tl 88%"}, {"frequency_cm-1": 47, "symmetry": "Eg", "kinetic_energy_and_motion": "Tl 88%"}, {"frequency_cm-1": 51, "symmetry": "Ag", "kinetic_energy_and_motion": "Tl 88%"}, {"frequency_cm-1": 60, "symmetry": "Bg", "kinetic_energy_and_motion": "Tl 100%"}, {"frequency_cm-1": 62, "symmetry": "Eg", "kinetic_energy_and_motion": "Te 95%; turns CeTe₆ groups"}, {"frequency_cm-1": 68, "symmetry": "Ag", "kinetic_energy_and_motion": "Tl 88%"}, {"frequency_cm-1": 77, "symmetry": "Eg", "kinetic_energy_and_motion": "Te 74%, Tl 26%"}, {"frequency_cm-1": 87, "symmetry": "Bg", "kinetic_energy_and_motion": "Te 97%"}, {"frequency_cm-1": 91, "symmetry": "Ag", "kinetic_energy_and_motion": "Te 90%"}, {"frequency_cm-1": 97, "symmetry": "Ag", "kinetic_energy_and_motion": "Te 85%"}, {"frequency_cm-1": 100, "symmetry": "Bg", "kinetic_energy_and_motion": "Te 92%"}, {"frequency_cm-1": 109, "symmetry": "Ag", "kinetic_energy_and_motion": "Te 99%; stretches Ce–Te symmetrically"}], "optical_modes_by_where_symmetry_allows_them": {"Raman": "6Ag + 5Bg + 5Eg", "infrared": "6Au + 7Eu", "neither Raman nor infrared": "4Bu"}}, "ground_state": {"method": "r²SCAN+rVV10", "program": "dft", "energy_above_hull_meV_per_atom": 0, "magnetic_order": "ferromagnetic", "kind_of_order_is_decided_in_this_method": false}, "notes_on_the_results": {"notes": ["The lines' areas aren't calculated. The DFT code gives a magnet's only in a GGA, and in PBEsol without a U this one has no gap, or almost none.", "Its harmonic spectrum, by frozen waves, isn't settled, since shifts of the atoms by about 0.003 Å changed the energy or the moments by more than harmonic forces allow. So its stability isn't known, and the same may have spoilt the numbers here.", "The remaining notes are on the crystal's structure and ground state.", "The magnetic order is undecided, since the lowest states are too close to rank with confidence. The spins lie 8.9 Å or more apart and hardly couple, so they would be paramagnetic at all but the lowest temperatures."]}, "run_times": {"this_property": ["r²SCAN+rVV10 finite-difference Γ-point phonons with their ground state, 2 runs (16 atoms, spin-polarised): 11 min (75 k-points) and 67 min (300 k-points) on 16 vCPUs.", "PBEsol single point (16 atoms, 16 k-points, spin-polarised): 11 s on 4 vCPUs (Intel Xeon).", "Together these used 21 vCPU-hours."]}}